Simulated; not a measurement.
{"formula": "InAl3P4", "space_group": "P-43m", "property": "quasiparticle band gap", "method": {"name": "G₀W₀ from r²SCAN, without phonons or spin–orbit coupling, but for the values that name the coupling", "program": "dft", "known_error": "In our tests on 16 semiconductors with heavy atoms, none an oxide, G₀W₀ from r²SCAN missed the measured band gap by 0.2 eV on average without spin–orbit coupling, and by 0.13 with it."}, "notes": ["For the gap with spin–orbit coupling, each band edge is moved as the coupling moves it in r²SCAN.", "The DFT code gives the quasiparticle levels, and our own scripts extrapolate them in plane waves and k-points and interpolate them onto a denser mesh of k-points."], "structure": {"cell": {"a": 5.58}, "sites": [["In", "1a", 0, 0, 0], ["Al", "3c", 0, 0.5, 0.5], ["P", "4e", 0.261, 0.261, 0.261]], "relaxed_in": "r²SCAN", "starting_structure": "an ordered model of a disordered alloy, made by putting other elements into a structure from the Materials Project or the Crystallography Open Database and relaxing it with the learned potential PET-OMat"}, "values": {"band_gap_eV": 2.68, "gap_type": "direct", "valence_top_at": "Γ", "conduction_bottom_at": "Γ", "least_direct_gap_eV": 2.68, "numerical_error_eV": 0.06, "quasiparticle_weight_at_valence_top": 0.77, "quasiparticle_weight_at_conduction_bottom": 0.8, "gap_between_the_same_states_in_r²SCAN_eV": 2.05, "gap_between_the_same_states_with_bare_exchange_eV": 7.3, "band_gap_with_spin_orbit_eV": 2.64, "least_direct_gap_with_spin_orbit_eV": 2.64}, "ground_state": {"method": "r²SCAN", "program": "dft", "energy_above_hull_meV_per_atom": 12, "band_gap_eV": 2.05, "magnetic_order": "none"}, "notes_on_the_results": {"notes": ["On 54 k-points, with the screening and the empty bands cut off at 100 eV, G₀W₀'s gap is an unconverged 2.51 eV. Extrapolating the mesh, from 32 and 54 points, changes that by 0.00 eV. Extrapolating the basis, by runs with harder PAW files and cutoffs of up to 260 eV on a coarser mesh, and by a remainder that is fitted to higher cutoffs in small cells, changes it by +0.18 eV. The numerical error is about ±0.06 eV, mostly from the basis."]}, "run_times": {"this_property": ["G₀W₀@r²SCAN quasiparticle energies with their ground state, 7 runs (8 atoms): from 14 s (2 k-points, 416 bands, 100 eV screening cutoff) to 78 s (54 k-points, 416 bands, 100 eV screening cutoff) on 4 vCPUs (Intel Xeon), summing to 4.8 min.", "r²SCAN single point with band energies (8 atoms, 54 k-points, bands at 8 k-points): 5 s on 4 vCPUs (Intel Xeon).", "r²SCAN+SOC single point with band energies (8 atoms, 54 k-points, with a search for the band edges over many further k-points): 7 s on 16 vCPUs (AMD EPYC).", "Together these used 22 vCPU-minutes."]}}